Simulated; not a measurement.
{"material": "amorphous Ta₀.₆Hf₀.₄O₂.₃ on monolayer MoS₂", "family": "amorphous insulators on monolayer channels", "design": {"channel": "MoS2", "host": "Ta", "guest": "Hf", "share": 0.4, "nitrogen": 0}, "what": "one periodic stack of amorphous Ta₀.₆Hf₀.₄O₂.₃ and monolayer MoS₂, with two interfaces", "formula": "Hf13Mo12Ta20H8O80S24", "method": "A stack is periodic, with one perfect trigonal prismatic sheet of 12 formula units between the two faces of a film of the insulator. The film was melted and quenched alone by the learned potential PET-MAD, with every mass set to 25 u, and four hydrogens on each face, which extra anions balance (two H₂O in an oxide). Restraints kept it within 21 Å, the anions apart, and each hydrogen on an anion near its face. That potential, with D3's dispersion, laid the sheet on the film and set the stack's height. Then r²SCAN+rVV10 relaxed its atoms for up to about eight steps at Γ, and r²SCAN at one other k-point lined up the sheet and the film's middle by the potentials at their atoms. The insulator's edges are medians over 6 cells of the glass alone, which PET-MAD quenched and r²SCAN relaxed. They are from PBE0 with 1/ε∞ of exact exchange, in one snapshot of PET-MAD's zero-point and 300 K vibrations. The sheet is cut from the 2H crystal, as r²SCAN+rVV10 relaxes that. Its edges are the free sheet's in HSE06, each moved as spin–orbit coupling moves r²SCAN's. The code is our DFT code, but for the crystal, the spin–orbit shifts and the glass's ε∞, which are VASP's.", "check_against_measurements": {"summary": "This method failed its check, against 20 barriers for holes by photoemission on MoS₂ and WS₂ of one or more layers. A change of insulator was 1.31 eV off (root mean square), where 0.5 was allowed and predicting no change gives 1.28. The values were 1.0 eV off, and the worst, one each of TiO₂ and ZnO, 2.5 eV. Three changes of channel on silica were 0.95 eV off, against 0.57. Six conduction edges by internal photoemission were from 0.4 eV too low to 1.4 eV too high. These figures are from before hydrogen was tethered to the anions in the melt. The channel's gap, which the barrier for electrons subtracts, is unchecked, as are the density, the permittivity and the bonds.", "properties": {}}, "caveats": ["The barriers rest on the dipoles of the film's faces, which the potential and the assumed amount of hydrogen set, and the standard errors leave that out. The potential feels no long-range field, and nothing keeps a film unpolarised. So a stack's barriers are for the film's middle, between faces whose own can differ by 2 eV. An insulator that is grown on a sheet may meet it quite differently, and its screening of the sheet's gap isn't included.", "A stack has a gap if r²SCAN gives it over 0.3 eV at its one k-point. The others are averaged in, and the mean is unsound if they are the majority.", "By our own rule, a cell is partly crystallised if its cations' strongest Bragg peak is over half a perfect crystal's. Glassy ones have 0.15 to 0.4 of it, and some lie between.", "The hybrid's gaps of these glasses can miss those of real films by about 2 eV either way. Silica's is 9.9 eV against a measured 8.9 (Afanas'ev and Stesmans, 2000).", "The quick quench leaves defects in some films, such as molecules of water, or silicon with under four anions."], "this_stack": {"electron_barrier_ev": 1.331, "hole_barrier_ev": 2.21, "r2scan_gap_at_one_k_point_ev": 2.105}, "mean_of_all_stacks": {"electron_barrier_ev": 1.571, "hole_barrier_ev": 1.972, "percent_with_a_gap": 100.0}, "partly_crystallised": false, "strongest_bragg_peak_of_the_cations": 0.228, "closest_pair_across_without_hydrogen": {"atoms": "S–O", "angstrom": 2.88}, "hydrogens_on_no_anion": 0, "oxygens_with_two_or_more_hydrogens": 1, "quench_ps": 13.8, "structure_from_learned_potential": {"lattice_angstrom": [[11.0, 0.0, 0.0], [-5.5, 9.526, 0.0], [0.0, 0.0, 25.102]], "sites_fractional": [["Mo", 0.1693, 0.6706, 0.0665], ["S", 0.8341, 0.3359, 0.0037], ["S", 0.8363, 0.3372, 0.1276], ["Mo", 0.3346, 0.0034, 0.0677], ["S", 0.003, 0.6715, 0.0048], ["S", 0.0012, 0.6681, 0.128], ["Mo", 0.167, 0.1702, 0.0669], ["S", 0.837, 0.839, 0.0053], ["S", 0.8336, 0.8369, 0.1286], ["Mo", 0.334, 0.5035, 0.0663], ["S", 0.0013, 0.1694, 0.0044], ["S", 0.0008, 0.1714, 0.1283], ["Mo", 0.5012, 0.8372, 0.0666], ["S", 0.1686, 0.5042, 0.0042], ["S", 0.1677, 0.5033, 0.1281], ["Mo", 0.4999, 0.3367, 0.0666], ["S", 0.1684, 0.0038, 0.0054], ["S", 0.1681, 0.0048, 0.1293], ["Mo", 0.6678, 0.671, 0.0661], ["S", 0.333, 0.3361, 0.0047], ["S", 0.334, 0.3379, 0.1285], ["Mo", 0.8349, 0.0043, 0.0667], ["S", 0.5007, 0.6707, 0.0043], ["S", 0.5009, 0.6701, 0.1282], ["Mo", 0.6678, 0.1704, 0.0665], ["S", 0.3353, 0.8385, 0.0051], ["S", 0.3355, 0.8366, 0.1289], ["Mo", 0.8352, 0.5029, 0.0658], ["S", 0.4988, 0.1693, 0.0057], ["S", 0.5022, 0.1725, 0.1291], ["Mo", 0.0019, 0.8371, 0.0671], ["S", 0.6676, 0.5033, 0.0042], ["S", 0.6683, 0.5048, 0.1276], ["Mo", 0.0016, 0.3366, 0.0657], ["S", 0.6679, 0.0035, 0.0046], ["S", 0.668, 0.0042, 0.1284], ["O", 0.5961, 0.1124, 0.3397], ["Ta", 0.7529, 0.7392, 0.4547], ["Ta", 0.7188, 0.85, 0.3262], ["Ta", 0.2569, 0.5704, 0.6959], ["Ta", 0.9607, 0.4548, 0.6375], ["Ta", 0.278, 0.7816, 0.4258], ["O", 0.2128, 0.0403, 0.3], ["O", 0.1738, 0.0425, 0.497], ["O", 0.3641, 0.7109, 0.7461], ["Ta", 0.9277, 0.5363, 0.385], ["O", 0.8149, 0.9185, 0.4847], ["O", 0.7965, 0.121, 0.8512], ["O", 0.1667, 0.5177, 0.6228], ["Hf", 0.2512, 0.2768, 0.6955], ["O", 0.665, 0.0105, 0.758], ["O", 0.0521, 0.8721, 0.8194], ["O", 0.0165, 0.8047, 0.2401], ["O", 0.1877, 0.0031, 0.6105], ["O", 0.6757, 0.6701, 0.2988], ["Ta", 0.1528, 0.8497, 0.295], ["Ta", 0.5618, 0.3709, 0.7692], ["O", 0.1464, 0.2716, 0.3259], ["Hf", 0.6559, 0.2544, 0.2799], ["O", 0.3363, 0.2429, 0.5511], ["O", 0.8496, 0.407, 0.4551], ["O", 0.2929, 0.9825, 0.7559], ["O", 0.0113, 0.6926, 0.3365], ["Ta", 0.6203, 0.118, 0.8397], ["O", 0.6444, 0.4425, 0.7049], ["O", 0.4464, 0.0677, 0.5808], ["Hf", 0.1681, 0.9337, 0.6826], ["Hf", 0.9459, 0.2965, 0.4839], ["O", 0.0816, 0.6791, 0.4341], ["O", 0.6486, 0.3031, 0.5535], ["O", 0.747, 0.5639, 0.4116], ["O", 0.8214, 0.2941, 0.6738], ["O", 0.5616, 0.9223, 0.5589], ["Hf", 0.4872, 0.9402, 0.2994], ["Ta", 0.7491, 0.1014, 0.687], ["O", 0.152, 0.4469, 0.4916], ["O", 0.0547, 0.1178, 0.8188], ["O", 0.3019, 0.8614, 0.358], ["O", 0.4928, 0.4118, 0.4767], ["Ta", 0.868, 0.0494, 0.7978], ["O", 0.5477, 0.0805, 0.2398], ["O", 0.91, 0.1219, 0.727], ["O", 0.5674, 0.672, 0.4522], ["O", 0.3092, 0.1139, 0.8603], ["O", 0.3975, 0.2241, 0.664], ["O", 0.6696, 0.6886, 0.6654], ["O", 0.0091, 0.4337, 0.362], ["Hf", 0.6848, 0.4299, 0.4874], ["O", 0.3659, 0.2904, 0.7665], ["Hf", 0.4367, 0.9151, 0.744], ["O", 0.7182, 0.7136, 0.8947], ["O", 0.8639, 0.5503, 0.6279], ["O", 0.9714, 0.8055, 0.6717], ["O", 0.2432, 0.2987, 0.4459], ["O", 0.7532, 0.4138, 0.2279], ["O", 0.3143, 0.1295, 0.3961], ["O", 0.9605, 0.3729, 0.5697], ["O", 0.4298, 0.7197, 0.6377], ["Ta", 0.3366, 0.2032, 0.4646], ["O", 0.935, 0.2015, 0.4149], ["Ta", 0.188, 0.0501, 0.8026], ["Hf", 0.8435, 0.7021, 0.8256], ["O", 0.7866, 0.039, 0.6248], ["Ta", 0.3955, 0.8664, 0.6063], ["O", 0.5632, 0.4637, 0.5992], ["Ta", 0.4775, 0.2636, 0.5965], ["O", 0.782, 0.6321, 0.5079], ["O", 0.9238, 0.9403, 0.5771], ["O", 0.185, 0.3997, 0.7309], ["Ta", 0.7599, 0.9547, 0.5525], ["O", 0.4639, 0.9467, 0.8253], ["O", 0.5034, 0.3146, 0.2985], ["Hf", 0.6237, 0.5009, 0.3413], ["O", 0.0358, 0.1957, 0.5307], ["Ta", 0.1071, 0.0758, 0.5633], ["O", 0.7649, 0.4254, 0.3392], ["O", 0.8989, 0.6064, 0.8761], ["O", 0.6492, 0.7572, 0.565], ["O", 0.379, 0.5268, 0.5477], ["O", 0.5503, 0.0174, 0.675], ["Ta", 0.803, 0.6373, 0.682], ["Hf", 0.56, 0.0856, 0.5135], ["O", 0.2563, 0.7683, 0.5636], ["O", 0.8669, 0.0439, 0.3196], ["Hf", 0.3124, 0.2377, 0.3354], ["O", 0.6169, 0.2358, 0.784], ["Ta", 0.5205, 0.612, 0.6097], ["O", 0.1528, 0.2332, 0.621], ["O", 0.7968, 0.8607, 0.8054], ["O", 0.8127, 0.8221, 0.385], ["O", 0.8678, 0.2701, 0.2808], ["O", 0.8582, 0.647, 0.7525], ["O", 0.7606, 0.1219, 0.512], ["O", 0.6374, 0.5166, 0.8158], ["O", 0.0703, 0.5538, 0.6998], ["O", 0.2882, 0.8424, 0.6734], ["Hf", 0.172, 0.3914, 0.5675], ["O", 0.5624, 0.8388, 0.354], ["Ta", 0.9684, 0.2344, 0.3423], ["O", 0.3721, 0.482, 0.6631], ["O", 0.5257, 0.2105, 0.4645], ["O", 0.4361, 0.4371, 0.3712], ["O", 0.5727, 0.1813, 0.8956], ["O", 0.6266, 0.8866, 0.259], ["O", 0.2898, 0.8359, 0.2592], ["O", 0.3251, 0.6449, 0.422], ["O", 0.4058, 0.927, 0.4699], ["Hf", 0.3651, 0.5057, 0.4613], ["O", 0.1384, 0.0762, 0.7247], ["H", 0.037, 0.8585, 0.2077], ["H", 0.8108, 0.5139, 0.2261], ["H", 0.9188, 0.3617, 0.2642], ["H", 0.6678, 0.9396, 0.2269], ["H", 0.6857, 0.6353, 0.9193], ["H", 0.3972, 0.1394, 0.8793], ["H", 0.6386, 0.7235, 0.8853], ["H", 0.966, 0.6129, 0.9018]]}, "structure_after_r2scan": {"lattice_angstrom": [[11.0, 0.0, 0.0], [-5.5, 9.526, 0.0], [0.0, 0.0, 25.102]], "sites_fractional": [["Mo", 0.199, 0.723, 0.069], ["S", 0.8637, 0.3884, 0.0069], ["S", 0.8661, 0.3896, 0.1311], ["Mo", 0.3652, 0.0565, 0.07], ["S", 0.0317, 0.7231, 0.0071], ["S", 0.0319, 0.7211, 0.1312], ["Mo", 0.1976, 0.2223, 0.07], ["S", 0.8659, 0.8911, 0.0077], ["S", 0.8644, 0.8896, 0.1321], ["Mo", 0.3643, 0.5558, 0.0694], ["S", 0.0316, 0.222, 0.0073], ["S", 0.0311, 0.2235, 0.1319], ["Mo", 0.5311, 0.8896, 0.0693], ["S", 0.1984, 0.556, 0.0068], ["S", 0.1977, 0.5561, 0.1315], ["Mo", 0.5305, 0.3893, 0.0702], ["S", 0.1982, 0.0561, 0.0078], ["S", 0.198, 0.0556, 0.1325], ["Mo", 0.6982, 0.7237, 0.0694], ["S", 0.3639, 0.3883, 0.0077], ["S", 0.3639, 0.3896, 0.1323], ["Mo", 0.8649, 0.0567, 0.0698], ["S", 0.5311, 0.7228, 0.0071], ["S", 0.531, 0.7226, 0.1315], ["Mo", 0.6973, 0.2232, 0.0698], ["S", 0.3655, 0.891, 0.0071], ["S", 0.3648, 0.8888, 0.1317], ["Mo", 0.8648, 0.5556, 0.0692], ["S", 0.5306, 0.224, 0.0082], ["S", 0.5311, 0.2236, 0.1323], ["Mo", 0.0315, 0.8893, 0.0698], ["S", 0.697, 0.5554, 0.0076], ["S", 0.6987, 0.5578, 0.1314], ["Mo", 0.0315, 0.3893, 0.0689], ["S", 0.6982, 0.0569, 0.0075], ["S", 0.6975, 0.056, 0.1319], ["O", 0.5816, 0.1053, 0.3389], ["Ta", 0.7253, 0.7116, 0.4558], ["Ta", 0.6883, 0.8357, 0.32], ["Ta", 0.2567, 0.553, 0.6957], ["Ta", 0.9651, 0.4419, 0.6337], ["Ta", 0.267, 0.7666, 0.4237], ["O", 0.1851, 0.0392, 0.3086], ["O", 0.1683, 0.0248, 0.4917], ["O", 0.3611, 0.6956, 0.7456], ["Ta", 0.9128, 0.5256, 0.3856], ["O", 0.808, 0.8957, 0.4823], ["O", 0.787, 0.0904, 0.8516], ["O", 0.1665, 0.4865, 0.6234], ["Hf", 0.246, 0.2596, 0.6945], ["O", 0.6658, 0.0056, 0.7572], ["O", 0.0455, 0.852, 0.8168], ["O", 0.9807, 0.8043, 0.2481], ["O", 0.1798, 0.9778, 0.606], ["O", 0.6496, 0.6615, 0.2879], ["Ta", 0.1275, 0.8501, 0.2986], ["Ta", 0.5569, 0.354, 0.77], ["O", 0.1261, 0.2653, 0.3236], ["Hf", 0.6321, 0.2514, 0.2811], ["O", 0.3338, 0.2202, 0.5476], ["O", 0.8416, 0.3929, 0.4551], ["O", 0.2918, 0.9673, 0.7539], ["O", 0.9941, 0.6889, 0.3408], ["Ta", 0.6119, 0.0906, 0.8434], ["O", 0.6441, 0.4153, 0.7054], ["O", 0.4407, 0.0423, 0.5796], ["Hf", 0.17, 0.9207, 0.6799], ["Hf", 0.9414, 0.2812, 0.4818], ["O", 0.0723, 0.6633, 0.4348], ["O", 0.642, 0.2797, 0.5528], ["O", 0.7335, 0.5474, 0.4141], ["O", 0.8288, 0.2811, 0.6707], ["O", 0.557, 0.8994, 0.5563], ["Hf", 0.4628, 0.937, 0.2977], ["Ta", 0.7513, 0.088, 0.6843], ["O", 0.1586, 0.4179, 0.484], ["O", 0.0465, 0.097, 0.8157], ["O", 0.2824, 0.8527, 0.358], ["O", 0.4762, 0.3871, 0.4712], ["Ta", 0.8581, 0.0262, 0.7952], ["O", 0.5177, 0.0815, 0.2401], ["O", 0.9055, 0.0946, 0.7233], ["O", 0.542, 0.6558, 0.4617], ["O", 0.303, 0.095, 0.8573], ["O", 0.3843, 0.1931, 0.6624], ["O", 0.6714, 0.6654, 0.668], ["O", 0.9881, 0.4204, 0.3599], ["Hf", 0.673, 0.408, 0.4872], ["O", 0.361, 0.2722, 0.7642], ["Hf", 0.4356, 0.8998, 0.7428], ["O", 0.7319, 0.713, 0.8964], ["O", 0.8636, 0.5332, 0.6254], ["O", 0.9737, 0.784, 0.6741], ["O", 0.2396, 0.2661, 0.4248], ["O", 0.7253, 0.4086, 0.2281], ["O", 0.3409, 0.1216, 0.3916], ["O", 0.9694, 0.3675, 0.5635], ["O", 0.427, 0.6991, 0.6389], ["Ta", 0.3361, 0.1808, 0.4598], ["O", 0.9214, 0.1882, 0.412], ["Ta", 0.1798, 0.0297, 0.8], ["Hf", 0.8359, 0.6821, 0.8245], ["O", 0.7885, 0.029, 0.6208], ["Ta", 0.3917, 0.8422, 0.6046], ["O", 0.5581, 0.4376, 0.601], ["Ta", 0.4698, 0.2387, 0.5956], ["O", 0.7544, 0.606, 0.5098], ["O", 0.9223, 0.9228, 0.5742], ["O", 0.1768, 0.3802, 0.7299], ["Ta", 0.7579, 0.9356, 0.5514], ["O", 0.4588, 0.9216, 0.8237], ["O", 0.4866, 0.3179, 0.3048], ["Hf", 0.6191, 0.5121, 0.3388], ["O", 0.0349, 0.177, 0.5266], ["Ta", 0.1057, 0.058, 0.5594], ["O", 0.753, 0.428, 0.337], ["O", 0.8915, 0.5883, 0.8755], ["O", 0.65, 0.7419, 0.5693], ["O", 0.3793, 0.5065, 0.5546], ["O", 0.5522, 0.997, 0.6729], ["Ta", 0.8038, 0.6136, 0.6826], ["Hf", 0.5562, 0.0631, 0.5129], ["O", 0.251, 0.7364, 0.5633], ["O", 0.8444, 0.0263, 0.3191], ["Hf", 0.2945, 0.2351, 0.3433], ["O", 0.6101, 0.2241, 0.794], ["Ta", 0.5174, 0.5891, 0.6112], ["O", 0.1559, 0.2169, 0.6171], ["O", 0.7898, 0.8386, 0.8011], ["O", 0.7516, 0.7739, 0.3809], ["O", 0.8418, 0.2575, 0.2791], ["O", 0.8558, 0.6181, 0.7536], ["O", 0.7596, 0.1044, 0.5107], ["O", 0.6282, 0.5051, 0.8139], ["O", 0.0727, 0.5456, 0.6952], ["O", 0.2902, 0.8295, 0.6714], ["Hf", 0.1738, 0.3733, 0.5634], ["O", 0.5318, 0.8236, 0.3484], ["Ta", 0.9467, 0.221, 0.3391], ["O", 0.3793, 0.4669, 0.669], ["O", 0.5219, 0.1905, 0.4653], ["O", 0.4332, 0.4624, 0.371], ["O", 0.564, 0.1292, 0.905], ["O", 0.6041, 0.8895, 0.2551], ["O", 0.2613, 0.8424, 0.2587], ["O", 0.3099, 0.6281, 0.4133], ["O", 0.3969, 0.9073, 0.4695], ["Hf", 0.3541, 0.4838, 0.4437], ["O", 0.134, 0.058, 0.7225], ["H", 0.991, 0.8561, 0.2159], ["H", 0.7901, 0.5077, 0.2261], ["H", 0.8965, 0.3475, 0.2615], ["H", 0.6491, 0.9481, 0.2245], ["H", 0.711, 0.6469, 0.9256], ["H", 0.3731, 0.1111, 0.8837], ["H", 0.6546, 0.7305, 0.8928], ["H", 0.956, 0.5998, 0.9032]]}, "definitions": "The barrier for holes is the channel's valence edge less the insulator's, and that for electrons is the insulator's conduction edge less the channel's. By our own rule, the glass's valence edge passes over one filled level for every 20 anions, which in oxides usually puts it 0.2 to 0.7 eV under the highest, and with nitrogen can put it further. Its conduction edge passes over up to as many empty levels that are spread over fewer than ten atoms.", "run_times": ["r²SCAN and HSE06 on the channel in our DFT code, 2 runs (3 to 12 atoms): 8 to 30 s each on 16 vCPUs (AMD EPYC, Intel Xeon).", "melt, quench and vibrations of the glass with PET-MAD, 6 runs (99 atoms): 2,014 to 2,420 s each on 4 vCPUs (AMD EPYC).", "r²SCAN relaxation of the glass in our DFT code, 6 runs (99 atoms): 110 to 450 s each on 16 vCPUs (AMD EPYC, Intel Xeon).", "levels of the glass in our DFT code, once with HSE06 and twice with dielectric-dependent PBE0, 6 runs (99 atoms): 310 to 580 s each on 16 vCPUs (AMD EPYC, Intel Xeon).", "melt and quench of the film with PET-MAD, 16 runs (121 atoms): 1,759 to 2,041 s each on 4 vCPUs (AMD EPYC).", "relaxation of the sheet on the film with PET-MAD and D3, 16 runs (157 atoms): 407 to 778 s each on 4 vCPUs (AMD EPYC, Intel Xeon).", "r²SCAN+rVV10 relaxation of the stack in our DFT code, 16 runs (157 atoms): 81 to 252 s each on 16 vCPUs (AMD EPYC, Intel Xeon)."]}